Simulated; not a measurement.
{"formula": "NiCuZnGa", "space_group": "P4mm", "property": "Bader charges", "method": {"name": "r²SCAN, with Bader's analysis of the density", "program": "our DFT code", "known_error": "In our tests on over 100 crystals, our DFT code's and VASP's mean charges of an element differed by 0.01 e in the median, and by about 0.3 e at most, in perchlorates, where our DFT code's match a calculation with all the electrons."}, "notes": ["A Bader charge is not an oxidation state: in a salt it's usually smaller, and in an alloy it also counts how the atoms share the space.", "Our own script averages the atoms' charges, and gives any maximum of the density on a bond between two like atoms of a non-metal or metalloid to those atoms.", "Electrons between the atoms, as in an electride, count as an atom's unless the density has a maximum there."], "values": {"mean_charges_e": {"Ni": -0.32, "Cu": -0.17, "Zn": 0.21, "Ga": 0.27}, "mean_basin_volumes_Å3": {"Ni": 12.2, "Cu": 12.6, "Zn": 11.9, "Ga": 12.4}}, "structure": {"cell": {"a": 2.906, "c": 5.802}, "sites": [["Ni", "1a", 0, 0, 0], ["Cu", "1a", 0, 0, 0.4932], ["Zn", "1b", 0.5, 0.5, 0.7506], ["Ga", "1b", 0.5, 0.5, 0.2296]], "relaxed_in": "r²SCAN", "starting_structure": "a calculated one from the Alexandria database"}, "ground_state": {"method": "r²SCAN", "program": "our DFT code", "energy_above_hull_meV_per_atom": 69, "magnetic_order": "none"}, "run_times": {"this_property": ["Our DFT code, r²SCAN single point with Bader charges (4 atoms, 4,096 k-points): 68 s on 4 vCPUs (Intel Xeon)."]}}